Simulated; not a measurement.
{"formula": "CuPdP2O7", "space_group": "C2/c", "property": "vacancy", "of": {"defect": "Pd vacancy", "charge": 0}, "method": {"name": "r²SCAN supercell, relaxed in a fixed cell", "program": "dft", "known_error": "In 25 pure metals the vacancy's energy was 0.3 eV from the measured one on average and up to 1.1 eV off, and five vacancies other than O's in compounds with a gap were 0.2 to 1.1 eV too low; no alloy or metallic compound was checked, and of magnetic compounds only two oxides, whose O vacancies were 0.3 and 0.9 eV too high."}, "notes": ["It is in a ferromagnetic supercell of 132 atoms that repeats every 12.3 Å.", "In the compound the chemical potential of Pd is at most its element's, and wherever it is lower, the vacancy costs less by as much.", "Only the neutral defect was calculated, though in a crystal with a gap a charged one may cost less.", "The remaining notes are on the crystal's structure and ground state.", "r²SCAN can choose the wrong magnetic order, or give one to a crystal that really has none."], "caution": "Some of these results are doubtful; see the notes after them.", "structure": {"cell": {"a": 12.946, "b": 5.159, "c": 8.129, "beta": 99.37}, "sites": [["Cu", "4c", 0.25, 0.25, 0], ["Pd", "4a", 0, 0, 0], ["P", "8f", 0.1116, 0.3724, 0.2659], ["O", "4e", 0, 0.5142, 0.25], ["O", "8f", 0.1128, 0.265, 0.0869], ["O", "8f", 0.1155, 0.161, 0.3966], ["O", "8f", 0.1943, 0.4232, 0.8005]], "relaxed_in": "r²SCAN", "starting_structure": "a guess, made by putting other elements into another crystal's structure, and relaxing or resizing it with learned potentials"}, "values": {"formation_energy_with_its_atom_put_in_its_element_eV": 3.04, "the_same_with_no_atom_moved_eV": 4.01, "element_as": "fcc Pd (space group Fm-3m, ferromagnetic in r²SCAN, unlike the real metal; the moments lower that metal by about 10 meV per Pd atom)", "change_of_net_moment_muB": null}, "ground_state": {"method": "r²SCAN", "program": "dft", "energy_above_hull_meV_per_atom": 0, "magnetic_order": "ferromagnetic", "kind_of_order_is_decided_in_this_method": false}, "notes_on_the_results": {"notes": ["Relaxing moves the nearest atoms: 4 O by 0.04 to 0.21 Å outwards. The distances that shorten by 0.4 Å or more, to under 3.6 Å, are 2 Cu–O from 2.79 to 2.34 Å.", "The crystal's gap in r²SCAN is 1.02 eV, and the vacancy leaves 2.0 holes in the valence band or near it. Electrons or holes crowd the band of so small a cell, and an estimate of that, 0.08 eV, has been taken off the energy.", "Many real oxides, nitrides and halides trap a hole on one or two anions beside a cation's vacancy, and a functional without exact exchange tends to spread it. So such a vacancy's empty levels may lie much deeper in the gap, and nothing here shows that it is a shallow acceptor.", "A learned potential (PET-OMat) gave DFT its first guess, and found no other low minimum by pushing the atoms around this vacancy. Two further starting structures for DFT had a new bond between two of the vacancy's anions. One of those gave the lowest form, though those anions moved apart again. Also relaxed: the same site from its first guess, 0.01 eV higher (its largest move is O's 0.26 Å and its shortest new contact is Cu–O at 2.36 Å).", "The net moment changed by −0.88 μB, which can't be trusted, since so small a cell shares the vacancy's electrons or holes between the two spins.", "The remaining notes are on the crystal's structure and ground state.", "The magnetic order is undecided, since the lowest states are too close to rank with confidence.", "The gap depends on the order: in r²SCAN and on the same k-points, another state, with opposed spins and no net moment, has a gap that is 0.17 eV wider.", "Without a U, the gap in r²SCAN of a compound with moments on an open d shell can be several times too narrow."]}, "run_times": {"this_property": ["The learned potential PET-OMat, relaxations of a supercell with a vacancy (131 atoms, 1 defect position): 3.0 min on 16 vCPUs (AMD EPYC).", "r²SCAN relaxation in a fixed cell, 4 runs (4 k-points, spin-polarised): from 2.0 min (131 atoms, 7 steps) to 5.0 min (131 atoms, 9 steps) on 16 vCPUs (Intel Xeon), summing to 14 min.", "r²SCAN single point, 8 runs (spin-polarised): from 19 s (22 atoms, 72 k-points) to 2.9 min (131 atoms, 12 k-points) on 16 vCPUs, summing to 13 min.", "r²SCAN single point (22 atoms, 24 k-points, spin-polarised): 17 s on 4 vCPUs (Intel Xeon).", "Together these used 8.0 vCPU-hours.", "Its runs, timed or not, include those on the perfect crystal, but not any shared ones behind its element's energy."]}}